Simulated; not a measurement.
{"formula": "Ag2CdSiSe3S", "space_group": "Cm", "property": "point defect", "of": {"defect": "Ag vacancy"}, "method": {"name": "r²SCAN+rVV10 supercell at one k-point, searched from several starting structures in PBEsol, corrected for its size, and set against HSE06's band edges", "program": "VASP 6.6.1, with our DFT code for the band edges and the permittivity, and pydefect 0.10.1 for the correction", "known_error": "This sort of defect wasn't checked systematically, but donors' levels deeper than 0.1 eV were 0.4 eV from measured ones on average, and anion vacancies' 0.6 eV; formation energies were 0.5 eV off for Schottky and Frenkel pairs, nearly all in halides, and a like calculation of neutral oxygen vacancies was 0.8 eV off."}, "notes": ["Charges from +1 to −1 were calculated, in a supercell of 48 atoms whose images lie 10.8 Å apart. There, at one mean-value k-point, away from Γ, VASP relaxed six defect structures with PBEsol, and then, with r²SCAN+rVV10, the best at each charge that the defect held. A relaxation stops, often at its first step in the second functional, once it is predicted to gain under 4 meV more in the first or 8 meV in the second, and that gain is counted. One that runs out of steps may have up to 50 meV left. The size correction (after Kumagai and Oba) uses a static permittivity of 8.9 to 10.6 by axis.", "The remaining notes are on the crystal's structure and ground state.", "r²SCAN+rVV10 puts Cu's and Ag's filled d levels too high, so such a compound's gap is typically 0.6 to 1.1 eV too narrow, and can close."], "caution": "Some of these results are doubtful; see the notes after them.", "values": {"host_band_gap_eV": 1.52, "stable_charges": [0, -1], "transition_levels": [{"charges": "0/-1", "above_valence_band_eV": 0.11, "below_conduction_band_eV": 1.41, "kind": "shallow acceptor"}], "formation_energy_with_fermi_level_at_valence_band_top_eV": {"0": 0.56, "-1": 0.67}, "formation_energy_with_fermi_level_in_mid_gap_eV": -0.09, "growth_for_these_energies": {"favours_the_defect": "most", "chemical_potentials_from_elements_at_0_K_eV": {"Ag": -0.24}, "in_equilibrium_with": ["the phases into which the crystal would decompose, in its place", "solid Ag₈SiSe₆ from Alexandria", "solid AgSe₂ (structure by analogy)", "solid SiSe₂ (structure by analogy)"]}, "opposite_growth": {"chemical_potentials_from_elements_at_0_K_eV": {"Ag": 0.0}, "in_equilibrium_with": ["the phases into which the crystal would decompose, in its place", "elemental Ag"], "adds_to_formation_energy_eV": 0.23}}, "structure": {"cell": {"a": 8.05, "b": 8.149, "c": 7.134, "beta": 123.69}, "sites": [["Ag", "4b", 0, 0.2303, 0], ["Cd", "2a", 0.5122, 0, 0.4839], ["Si", "2a", 1.0114, 0, 0.4836], ["Se", "2a", 0.6703, 0, 0.2408], ["Se", "4b", 0.1157, 0.2221, 0.7178], ["S", "2a", 0.1257, 0, 0.2758]], "relaxed_in": "r²SCAN+rVV10", "starting_structure": "a calculated one from the Open Quantum Materials Database"}, "ground_state": {"method": "r²SCAN+rVV10", "program": "our DFT code", "energy_above_hull_meV_per_atom": 43, "magnetic_order": "none"}, "notes_on_the_results": {"notes": ["Aligned by the mean electrostatic potential, HSE06's valence-band top lies 0.39 eV below r²SCAN+rVV10's, and its conduction-band bottom 0.25 eV above r²SCAN+rVV10's, whose gap is 0.88 eV with the supercell's settings. Unless it is said below, a deep level stays put while those edges move, so its depth changes by that edge's shift.", "The level (0/−1) is shallow: no deeper state of its hole was found by a search that began in PBEsol, and a hydrogen-like model with a calculated band mass of 0.76 free-electron masses binds it by roughly 0.11 eV.", "At a charge of −1, its nearest S (at first 2.49 Å away) moves about 0.2 Å inwards, and its 3 nearest Se (at first 2.62 to 2.65 Å away) move about 0.25 Å inwards.", "These energies put the crystal 43 meV per atom above its competing phases of other formulas, so it is taken as level with them, which narrows the chemical potentials' range or fixes them.", "With the Fermi level less than 0.85 eV below the conduction-band bottom its energy is below zero, so it would form until it had pushed the Fermi level back."]}, "run_times": {"this_property": ["Our DFT code, r²SCAN single point, 2 runs (8 atoms): 14 s (60 k-points) and 16 s (200 k-points) on 4 vCPUs.", "Our DFT code, r²SCAN single point with band energies, 3 runs (8 atoms): from 15 s (128 k-points, bands at 10 k-points) to 46 s (128 k-points, bands at 173 k-points) on 4 vCPUs, summing to 81 s.", "Our DFT code, HSE06 single point with band energies (8 atoms, 75 k-points, bands at 2 k-points): 1.7 min on 16 vCPUs (AMD EPYC).", "Our DFT code, r²SCAN DFPT Γ-point phonons, permittivity and Born charges with their ground state (8 atoms, 128 k-points, 432-point k-mesh for the density and further k-points of its own for the field's response): 2.0 min on 16 vCPUs (AMD EPYC).", "pydefect, finite-size charge corrections, 5 runs: 3 s each on 4 vCPUs (AMD EPYC), summing to 15 s.", "Its runs, timed or not, include those on the perfect crystal, and any on an element, but not those behind its hull of competing phases."]}}